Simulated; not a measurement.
{"formula": "La2O", "space_group": "P4/mmm", "property": "phonon spectrum", "method": {"name": "harmonic phonons by finite displacements in r²SCAN", "program": "The DFT code for the forces and phonopy 4.13 for the interpolation, with our own scripts for the force constants and sums", "known_error": "In our tests on crystals that r²SCAN makes metals without moments, the entropy at 298 K was typically 2% from the measured one and at worst 13% too low (13 crystals), the highest optical frequency at Γ, without any longitudinal shift, typically 4% and at worst 14% (14), and the zone's boundary wasn't tested."}, "notes": ["The force constants are from frozen waves at 10 distinct wavevectors, on a superlattice that is at least 14 Å across.", "The electrons are smeared by 0.15 eV, which weakens any anomaly that comes from the Fermi surface.", "The sums over the modes are given whether or not the crystal survives to each temperature, and leave out anharmonicity, thermal expansion and the electrons' part.", "The k-points can move a metal's low modes far: in our tests a denser mesh raised one by half in one metal, and made a large imaginary one real in another.", "An instability that the Fermi surface causes between the calculated wavevectors could be missed, as could a weak one to a uniform strain.", "The Debye temperature is that of a Debye spectrum with the same mean frequency, and can lie far from the usual one, which rests on the sound waves.", "The dispersion's lines are in the reciprocal axes of the conventional cell, and run from Γ up to the wave that doubles the primitive cell. A point with * is interpolated, which is least sure for the lowest branches, and can make a real mode imaginary."], "structure": {"cell": {"a": 3.674, "c": 5.127}, "sites": [["La", "1a", 0, 0, 0], ["La", "1d", 0.5, 0.5, 0.5], ["O", "1b", 0, 0, 0.5]], "relaxed_in": "r²SCAN", "starting_structure": "a calculated one from the Alexandria database"}, "values": {"has_imaginary_modes": false, "highest_frequency_cm-1": 313, "optical_frequencies_at_gamma_cm-1": [85, 101, 101, 277, 283, 283], "frequencies_at_zone_boundary_cm-1": {"X": [36, 68, 74, 75, 94, 130, 248, 255, 313], "R": [37, 73, 74, 82, 111, 135, 257, 283, 289], "A": [45, 45, 93, 105, 105, 125, 240, 240, 306], "Z": [63, 63, 82, 83, 83, 96, 264, 264, 284], "M": [86, 86, 94, 94, 94, 102, 247, 247, 279]}, "dispersion_cm-1": {"(ζ, 0, 0)": {"ζ = 0": [0, 0, 0, 85, 101, 101, 277, 283, 283], "ζ = 1/8*": [23, 27, 40, 87, 98, 104, 273, 277, 287], "ζ = 1/4*": [43, 51, 62, 90, 91, 114, 263, 264, 298], "ζ = 3/8*": [52, 59, 68, 82, 92, 125, 253, 257, 309], "ζ = 1/2": [36, 68, 74, 75, 94, 130, 248, 255, 313]}, "(ζ, ζ, 0)": {"ζ = 0": [0, 0, 0, 85, 101, 101, 277, 283, 283], "ζ = 1/8*": [34, 39, 50, 88, 99, 104, 271, 271, 289], "ζ = 1/4": [65, 68, 74, 95, 95, 107, 248, 267, 289], "ζ = 3/8*": [79, 84, 92, 92, 100, 100, 242, 265, 274], "ζ = 1/2": [86, 86, 94, 94, 94, 102, 247, 247, 279]}, "(0, 0, ζ)": {"ζ = 0": [0, 0, 0, 85, 101, 101, 277, 283, 283], "ζ = 1/8*": [17, 17, 27, 88, 101, 101, 278, 281, 281], "ζ = 1/4*": [33, 33, 52, 94, 99, 99, 276, 276, 281], "ζ = 3/8*": [51, 51, 72, 92, 92, 97, 268, 268, 283], "ζ = 1/2": [63, 63, 82, 83, 83, 96, 264, 264, 284]}}, "density_of_states": {"bin_width_cm-1": 20, "percent_of_modes": [0, 2, 11, 15, 25, 9, 5, 0, 0, 0, 0, 1, 9, 10, 12, 2]}, "mean_frequency_cm-1": 146, "mean_frequency_by_element_cm-1": {"La": 86, "O": 267}, "debye_temperature_of_the_mean_frequency_K": 281, "widest_gap_cm-1": 98, "branch_groups": [{"branches": 6, "range_cm-1": [0, 135], "kinetic_energy_percent": {"La": 98}}, {"branches": 3, "range_cm-1": [233, 313], "kinetic_energy_percent": {"O": 97}}], "zero_point_energy_meV_per_atom": 27.2, "vibrational_free_energy_meV_per_atom": {"50 K": 26, "100 K": 20, "200 K": -5, "298 K": -40, "600 K": -193, "1000 K": -455}, "vibrational_entropy_J_per_K_mol_atoms": {"50 K": 6.6, "100 K": 16.3, "200 K": 30.2, "298 K": 39.4, "600 K": 56.3, "1000 K": 68.9}, "isochoric_heat_capacity_J_per_K_mol_atoms": {"50 K": 10.7, "100 K": 17.3, "200 K": 22.2, "298 K": 23.6, "600 K": 24.6, "1000 K": 24.8}, "isochoric_specific_heat_at_298_K_J_per_g_K": 0.241, "mean_on_site_force_constant_N_per_m": {"La": 70, "O": 68}, "rms_displacement_along_one_axis_at_298_K_Å": {"La": 0.104, "O": 0.105}, "rms_displacement_along_one_axis_at_0_K_Å": {"La": 0.04, "O": 0.065}, "rms_displacement_by_axis_at_298_K_Å": {"La": {"c": 0.1, "perpendicular to c": 0.107}, "O": {"c": 0.104, "perpendicular to c": 0.105}}}, "ground_state": {"method": "r²SCAN", "program": "dft", "energy_above_hull_meV_per_atom": 40, "magnetic_order": "none"}, "notes_on_the_results": {"notes": ["The zone's boundary is listed only where a wave doubles the cell. The softest mode there has 97% of its kinetic energy on La, and moves the atoms mostly perpendicular to c. La moves furthest."]}, "run_times": {"this_property": ["r²SCAN single point (3 atoms, 2,048 k-points): 13 s on 4 vCPUs (Intel Xeon).", "r²SCAN single point, 25 runs: from 6 s (3 atoms, 2,048 k-points) to 96 s (12 atoms, 512 k-points) on 16 vCPUs, summing to 18 min.", "phonopy, phonon spectrum and thermal properties from given force constants (3 atoms): 2 s on 4 vCPUs (Intel Xeon).", "phonopy, phonon density of states from given force constants (3 atoms): 2 s on 4 vCPUs (Intel Xeon).", "phonopy, phonon dispersion from given force constants (3 atoms): 2 s on 4 vCPUs (Intel Xeon).", "Together these used 4.9 vCPU-hours."]}}